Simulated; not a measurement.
{"formula": "Mo0.5Cr0.5Si2", "space_group": "P6_222", "property": "random alloy", "of": {"alloy": "Mo1-xCrxSi2", "x": 0.5}, "method": {"name": "r²SCAN on a special quasirandom cell of 126 atoms, at 0 K and without the entropy of mixing; the gap is HSE06's without spin–orbit coupling, self-consistent on one k-point, plus what a dense mesh adds in the end members, and with degenerate band edges averaged", "program": "The DFT code, and icet 4.0 for the arrangement", "known_error": "In our tests on eight compounds of Cr, Fe, Co or Ni without moments, HSE06's gap was always wider than the measured one, by 0.5 to 2.3 eV, about as much as it lay above plain r²SCAN's; in 15 alloys, mostly of tetrahedral semiconductors, its bowing was 0.2 eV off on average."}, "notes": ["The distances are means over each shared site's 10 nearest atoms.", "The formation energy is relative to bcc Mo, antiferromagnetic bcc Cr and diamond Si.", "r²SCAN puts the magnetic metals Cr, Fe and Co too low in energy beside many of their compounds, so one that has been made can seem unstable, most of all where that element is among its competing phases. In our tests, the formation energies of CoSb, Co₂P, Zr₂Co, HfCo₂, FeGe, FeSi and Cr₃Si lay about 0.1 to 0.2 eV per atom above measured ones, but those of Pt's alloys with Cr or Fe (CrPt₃, FePt, FePt₃ and Fe₃Pt) lay about as far below."], "caution": "Some of these results are doubtful; see the notes after them.", "values": {"band_gap_eV": 0.99, "band_gap_with_spin_orbit_eV": null, "gap_type": "indirect", "valence_top_at": "L", "conduction_bottom_at": "M", "least_direct_gap_eV": 1.31, "bowing_at_this_x_eV": -0.11, "end_members_gaps_in_this_structure_eV": {"MoSi2": 0.54, "CrSi2": 1.38}, "mixing_energy_meV_per_atom": 22.5, "interaction_parameter_eV_per_shared_site": 0.271, "formation_energy_eV_per_atom": -0.321, "density_g_per_cm3": 5.76, "volume_Å3_per_atom": 12.5, "volume_above_vegards_law_percent": 0.6, "mean_nearest_neighbour_distances_Å": {"Mo–Si": 2.58, "Cr–Si": 2.54}}, "structure": {"cell": {"a": 4.487, "c": 6.451}, "sites": [[{"Mo": 0.5, "Cr": 0.5}, "3c", 0.5, 0, 0], ["Si", "6i", 0.1648, 0.3296, 0]], "relaxed_in": "r²SCAN", "starting_structure": "one between the relaxed MoSi2 and CrSi2, both begun in the structure of MoSi2, which is a calculated one from the Materials Project"}, "ground_state": {"method": "r²SCAN", "program": "dft", "energy_above_hull_meV_per_atom": 48}, "notes_on_the_results": {"notes": ["The gap with spin–orbit coupling has no value, since an end member's gap in r²SCAN is too narrow for the coupling's change to be told. Taken as it stands, the coupling's change of 0.00 eV would give 0.99 eV.", "Among measured and predicted phases the hull is of CrSi2 (I4/mmm) and MoSi2 (I4/mmm), and lies 25 meV per atom below the end members in this structure, from which the mixing energy is taken.", "The structure is the supercell's average, in MoSi2's symmetry, and the atoms lie up to 0.09 Å from its sites. A learned potential took the relaxation's first steps, and DFT finished it.", "Another structure of this formula, one built by analogy with a form of WMoSi₄, in space group P4/mmm, lies 28 meV per atom below the crystal. That structure has a formation energy of −0.349 eV per atom and 12.5 Å³ per atom, and is listed with 6 atoms in its primitive cell. On its own mesh of k-points, that structure's gap is zero in r²SCAN.", "The CrSi₂ on the hull lies 21 meV per atom below a measured form, which is in space group P6_422 (COD 1532201)."]}, "run_times": {"this_property": ["r²SCAN single point, 7 runs (9 atoms): from 5 s (100 k-points, spin-polarised) to 11 s (112 k-points) on 4 vCPUs, summing to 64 s.", "r²SCAN relaxation, 2 runs (9 atoms, 245 k-points, 5 steps): 10 to 14 s each on 4 vCPUs (AMD EPYC).", "r²SCAN relaxation (126 atoms, 2×2×2 k-mesh, 5 steps): 95 s on 16 vCPUs (AMD EPYC).", "r²SCAN single point with band energies, 7 runs (9 atoms): from 5 s (245 k-points, bands at 11 k-points) to 14 s (245 k-points, bands at 111 k-points) on 4 vCPUs (AMD EPYC), summing to 57 s.", "r²SCAN single point with band energies (126 atoms, 1 k-point, bands at 6 k-points): 37 s on 16 vCPUs (AMD EPYC).", "The learned potential PET-OMat, first guess at the structure, which DFT may not use (9 atoms): 7 s on 4 vCPUs (Intel Xeon).", "The learned potential PET-MAD, relaxations of the shaken end members, with the choice of their supercell (126 atoms): 31 s on 4 vCPUs (Intel Xeon).", "HSE06 single point with band energies, 4 runs (9 atoms, bands at 4 k-points): from 12 s (14 k-points) to 22 s (144 k-points) on 16 vCPUs (AMD EPYC), summing to 70 s.", "icet and the learned potential PET-MAD, search for a special quasirandom structure, and its relaxation to start DFT from (126 atoms): 36 s on 4 vCPUs (Intel Xeon).", "r²SCAN+SOC single point with band energies, 2 runs (9 atoms, 14 k-points, bands at 4 k-points): 13 to 14 s each on 4 vCPUs (AMD EPYC).", "HSE06 single point with unfolded bands (126 atoms, 1 k-point, bands at 2 k-points): 32 min on 16 vCPUs (AMD EPYC).", "Together these used 9.6 vCPU-hours.", "Its runs, timed or not, include those on its pure end members."]}}